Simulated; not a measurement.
{"formula": "LiSc5S8", "space_group": "F-43m", "property": "electric field gradients and quadrupole couplings", "method": {"name": "r²SCAN", "program": "dft", "known_error": "In our tests on 74 crystals, 83 quadrupole couplings of various elements lay typically 10% from the measured ones, and within 25% four times in five, though small ones can be far off."}, "notes": ["The gradients are for atoms at rest. Vzz is the tensor's principal value of largest size. A coupling is the size of eQVzz/h, for the isotope's tabulated quadrupole moment Q (Stone, IAEA, INDC(NDS)-0833, 2021). A site's number counts its element's sites in the structure's order.", "The remaining notes are on the crystal's structure and ground state.", "The gap in r²SCAN is typically 20 to 30% too narrow, by our tests."], "values": {"sites": {"Li": {"Vzz_1e21_V_per_m2": 0.0}, "Sc1": {"Vzz_1e21_V_per_m2": 0.0}, "Sc2": {"Vzz_1e21_V_per_m2": -0.092, "asymmetry": 0.0, "Vzz_axis": "along ⟨111⟩", "isotope": "45Sc", "quadrupole_coupling_size_MHz": 0.491, "highest_NQR_line_MHz": 0.105}, "S1": {"Vzz_1e21_V_per_m2": 1.07, "asymmetry": 0.0, "isotope": "33S", "quadrupole_coupling_size_MHz": 1.79, "highest_NQR_line_MHz": 0.897}, "S2": {"Vzz_1e21_V_per_m2": -0.22, "asymmetry": 0.0, "isotope": "33S", "quadrupole_coupling_size_MHz": 0.365, "highest_NQR_line_MHz": 0.183}}}, "structure": {"cell": {"a": 10.677}, "sites": [["Li", "4a", 0, 0, 0], ["Sc", "4c", 0.25, 0.25, 0.25], ["Sc", "16e", 0.6303, 0.6303, 0.6303], ["S", "16e", 0.3829, 0.3829, 0.3829], ["S", "16e", 0.8676, 0.8676, 0.8676]], "relaxed_in": "r²SCAN", "starting_structure": "a calculated one from the Alexandria database"}, "ground_state": {"method": "r²SCAN", "program": "dft", "energy_above_hull_meV_per_atom": 46, "magnetic_order": "none"}, "run_times": {"this_property": ["r²SCAN single point with electric field gradients (14 atoms, 5×5×5 k-mesh): 12 s on 4 vCPUs (Intel Xeon)."]}}